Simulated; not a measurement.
{"subject": "Diffusion of one Zn adatom on Nb(100)", "series": ["Adatoms on Nb(100), in which the adatom changes", "Zn adatoms on metals' bcc (100) faces, in which the substrate's metal changes"], "substrate": "The cell has Nb₉₆ and one adatom, in 13.17 × 13.17 Å at 90°, and is 23.7 Å high. It was cut from the bcc crystal (a = 3.294 Å in r²SCAN+rVV10), and its lowest 32 atoms are held. The clean slab was relaxed in each semilocal method, also from one random shake, which found nothing lower by over 0.02 eV. No other reconstruction was tried, whatever the real face does.", "method": {"r²SCAN+rVV10": "Plane-wave PAW in the DFT code, with a cutoff of 450 eV (the middle of a smooth one), 3 × 3 k-points centred on Γ, Gaussian smearing of 0.15 eV extrapolated to zero, and a dipole correction. Sites and saddles were run without spin, unless a test of each found a lower magnetic state. Each site and saddle is converged to 0.03 eV/Å on DFT's own forces, and each saddle's DFT curvature along its path is negative or nearly zero, unless a doubt says otherwise. Forces had an SCF tolerance of 1e-6 eV an atom, which is looser than the default. Each energy had the default, and the program's search for lower electronic states.", "PBEsol": "Converged in the same way at its own lattice constant (-0.7%), with a cutoff of 420 eV. Its points began at r²SCAN+rVV10's, and it had no search of its own for other sites or paths.", "RPBE": "Converged in the same way at its own lattice constant (+1.1%), with a cutoff of 420 eV. Its points began at r²SCAN+rVV10's, and it had no search of its own for other sites or paths.", "search": "The learned potential PET-MAD-S v1.6.0, corrected to this case's 23 r²SCAN+rVV10 points, proposed the structures. From 5 unlike places it found 1 site and traced 1 path between sites, and 2 exchanges with one surface atom, of which DFT followed the lowest if it came within about 0.6 eV of the hops. Every energy here is DFT's, but which sites a saddle joins, and the stability of each point in other directions, rest on that corrected potential.", "left_out": "The energies have no zero-point or thermal part, and no spin–orbit coupling. The cell is neutral, and the surface has no defects but those named."}, "known_errors": ["Against 87 measured barriers on flat faces, mostly of metals, r²SCAN+rVV10's median error is 26% (0.08 eV), more often too high than too low, which misses our mark of 20%. Between cases that share an adatom or a substrate and differ by over 0.1 eV, it has the right order in 169 of 186 pairs, with a mean error of 47% of the mean difference. The measurements have errors too, and those of different laboratories sometimes differ severalfold. On the 67 that all three have, the median errors are 25% in r²SCAN+rVV10, 26% in PBEsol and 19% in RPBE.", "Against 26 measured adsorption energies of metal atoms, nearly all on metals, r²SCAN+rVV10's median error is 26% (0.53 eV; always guessing the measured median gives 15%), and it binds too strongly in 21. That misses our mark of 10%.", "A harder search from other starts, begun on another potential, was made for 24 random cases of this sort. It changed none of 31 barriers by over 0.03 eV, and 2 more had a value in only one of the searches. Rearranged structures are only met by chance, and it met one over 0.1 eV below the usual search's lowest in 1 of those cases. In one its lowest site was 1.6 eV (20%) higher.", "In 15 random cases on flat metals, two more layers with a finer k-mesh and more vacuum changed barriers by a mean of 0.01 eV (2% of their mean size) and at most 0.03 eV, and adsorption energies by a mean of 0.04 eV (1% or less of their mean size) and at most 0.14 eV. In 1 case the larger cell gave no barrier. In one more the two cells' lowest sites were unlike structures, 2.8 eV apart.", "In 11 random cases on flat metals, a wider cell changed barriers by a mean of 0.01 eV (3% of their mean size) and at most 0.07 eV, and adsorption energies by a mean of 0.04 eV (1% of their mean size) and at most 0.11 eV. In one more the two cells' lowest sites were unlike structures, 1.1 eV apart."], "meanings": "An adsorption energy is from the clean slab and the free atom, and is negative where the atom binds. A barrier for hopping is the highest saddle on the lowest route that was found from the adatom's lowest site to a copy of it, less that site's energy. A structure counts as rearranged, and not as a site, if an atom of the slab has left its place, or if the adatom lies over 2 Å below where it would touch the slab from above (by covalent radii). In an exchange the adatom takes a surface atom's place, and that atom becomes the adatom. Its barrier also counts from the lowest site.", "energies_eV": {"barrier for hopping, in the easiest direction": {"r²SCAN+rVV10": 0.694, "PBEsol": 0.679, "RPBE": 0.437}, "barrier for exchange with a surface atom": {"r²SCAN+rVV10": 1.056, "PBEsol": 1.025, "RPBE": 1.026}, "adsorption energy": {"r²SCAN+rVV10": -1.953, "PBEsol": -1.899, "RPBE": -1.114}}, "agreement_between_methods": ["The barrier for hopping spans 0.257 eV among these 3 methods, or 43% of their mean size.", "The adsorption energy spans 0.839 eV among these 3 methods, or 51% of their mean size.", "Of the easiest hop and exchange, the easiest hop is lower in r²SCAN+rVV10, PBEsol and RPBE.", "They agree on the sign of each energy that more than one of them gives."], "rates_per_second": {"about": "At 25, 100, 250 and 400 °C, for crossing one copy of that saddle from the site that its barrier counts from, by transition-state theory with no tunnelling or recrossing. Every method takes r²SCAN+rVV10's prefactors, which treat the adatom alone, on a held slab, as a quantum harmonic oscillator. The prefactors haven't been checked against measurements, and an error of 0.1 eV in a barrier changes a rate 49-fold at 25 °C and 5.6-fold at 400 °C.", "hopping, in the easiest direction": {"prefactor": "4.9e12, 4.9e12, 4.9e12, 4.9e12 (from vibrations of 3.5, 3.6 and 3.9 THz at the site, and 2.7 and 3.7 THz across the saddle)", "r²SCAN+rVV10": "9.2e0, 2.1e3, 1.0e6, 3.1e7", "PBEsol": "1.6e1, 3.3e3, 1.4e6, 4.0e7", "RPBE": "2.0e5, 6.1e6, 3.0e8, 2.6e9", "fastest_over_slowest": "2.2e4, 3.0e3, 3.0e2, 84"}, "exchange with a surface atom": {"prefactor": "4.9e12, 4.9e12, 4.9e12, 4.9e12 (assumed to be that for hopping in the easiest direction, so these rates may be tenfold off or more)", "r²SCAN+rVV10": "7.0e-6, 2.7e-2, 3.3e2, 6.0e4", "PBEsol": "2.3e-5, 7.0e-2, 6.5e2, 1.0e5", "RPBE": "2.2e-5, 6.8e-2, 6.4e2, 1.0e5", "fastest_over_slowest": "3.3, 2.6, 2, 1.7"}}, "routes_in_r²SCAN+rVV10": {"barrier for hopping, in the easiest direction": "Routes of this height span the whole plane. On the corrected potential one of them has 1 move, of 3.3 Å, and advances by (0.0, 3.3) Å.", "barrier for exchange with a surface atom": "On the corrected potential the Nb atom that is pushed out ends 4.7 Å from where the adatom was."}, "sites_and_saddles_in_r²SCAN+rVV10": {"lowest site": {"place": "a fourfold hollow", "nearest_neighbours_A": "4 Nb at 2.75, 1 Nb at 2.92", "height_over_the_clean_slab's_outermost_atom_A": 1.48, "most_displaced_atom_of_the_slab": "Nb, by 0.06 Å", "adatom's_Bader_charge_e": -0.59, "adatom's_Hirshfeld_moment_muB": 0.16, "cell's_moment_muB": 0.95, "change_in_the_work_function_eV": 0.23, "atoms_around_the_adatom_A": "Zn 0.00 0.00 0.00; Nb 1.66 -1.66 -1.42; Nb -1.66 -1.66 -1.42; Nb 1.66 1.66 -1.42; Nb -1.66 1.66 -1.42; Nb 0.00 0.00 -2.92"}, "saddle of the hop": {"energy_over_the_lowest_site_eV": 0.694, "place": "a bridge", "nearest_neighbours_A": "2 Nb at 2.71", "height_over_the_clean_slab's_outermost_atom_A": 2.15, "most_displaced_atom_of_the_slab": "Nb, by 0.07 Å", "adatom's_Bader_charge_e": -0.28, "adatom's_Hirshfeld_moment_muB": 0.0, "change_in_the_work_function_eV": 0.03, "adatom's_rough_share_of_the_motion_along_the_path": 0.97, "atoms_around_the_adatom_A": "Zn 0.00 0.00 0.00; Nb -1.69 0.00 -2.12; Nb 1.69 0.00 -2.12; Nb 0.00 1.63 -3.61; Nb 0.00 -1.63 -3.61; Nb 1.64 -3.23 -2.14; Nb 1.64 3.23 -2.14; Nb -1.64 -3.23 -2.14; Nb -1.64 3.23 -2.14"}, "saddle of the exchange": {"energy_over_the_lowest_site_eV": 1.056, "nearest_neighbours_A": "1 Nb at 2.59, 1 Nb at 2.67, 2 Nb at 2.80", "height_over_the_clean_slab's_outermost_atom_A": 0.8, "most_displaced_atom_of_the_slab": "Nb, by 1.70 Å, with its neighbours 1 Nb at 2.57, 1 Nb at 2.61, 1 Nb at 2.62, 1 Zn at 2.67, 1 Nb at 3.00 Å", "adatom's_Bader_charge_e": -0.57, "adatom's_Hirshfeld_moment_muB": 0.0, "change_in_the_work_function_eV": 0.15, "adatom's_rough_share_of_the_motion_along_the_path": 0.23, "atoms_around_the_adatom_A": "Zn 0.00 0.00 0.00; Nb 0.86 -0.85 -2.29; Nb -1.89 1.89 -0.02; Nb -0.78 -2.58 -0.74; Nb 2.58 0.78 -0.74; Nb -2.38 -0.72 -2.08; Nb 0.72 2.38 -2.08; Nb 2.39 -2.39 -0.84; Nb -0.82 0.82 -3.90"}, "end of the exchange": {"nearest_neighbours_A": "1 Nb at 2.74, 3 Nb at 2.76, 1 Nb at 2.83, 1 Nb at 3.13, 2 Nb at 3.23", "height_over_the_clean_slab's_outermost_atom_A": 0.05, "most_displaced_atom_of_the_slab": "Nb, by 2.77 Å, with its neighbours 2 Nb at 2.52, 1 Nb at 2.65, 1 Zn at 2.76, 1 Nb at 2.93 Å", "place": "in the place of the atom that it pushed out", "adatom's_Bader_charge_e": -0.49, "adatom's_Hirshfeld_moment_muB": 0.0, "change_in_the_work_function_eV": 0.0, "atoms_around_the_adatom_A": "Zn 0.00 0.00 0.00; Nb 1.63 -1.63 -1.49; Nb -1.69 1.70 1.37; Nb -1.66 -1.64 -1.49; Nb 1.64 1.66 -1.49; Nb -1.67 1.67 -1.56; Nb 0.00 0.00 -3.13; Nb -0.04 -3.23 -0.02; Nb 3.23 0.04 -0.02; Nb -0.22 3.31 0.12; Nb -3.31 0.22 0.12"}}, "clean_surface": {"work_function_eV": {"r²SCAN+rVV10": 3.64, "PBEsol": 3.66, "RPBE": 3.39}, "top_layer's_d_band_centre_from_the_Fermi_level_eV": {"r²SCAN+rVV10": {"Nb": 0.66}}}, "free_atom": {"moment_muB": {"r²SCAN+rVV10": 0.0, "PBEsol": 0.0, "RPBE": 0.0}}, "run_times": ["r²SCAN+rVV10 relaxation of a bulk metal in the DFT code (1 atoms): 10 s on 8 vCPUs (AMD EPYC).", "r²SCAN+rVV10 relaxation of a clean slab (96 atoms): 1,505 s on 16 vCPUs (AMD EPYC).", "search for sites and paths on the learned potential PET-MAD-S v1.6.0 (97 atoms): 163 s on 8 vCPUs (Intel Xeon).", "r²SCAN+rVV10 single points that steer the search in the DFT code, 4 runs (97 atoms): 12 to 22 s each on one H100.", "search for sites and paths on the learned potential PET-MAD-S v1.6.0, corrected to the DFT points so far, 3 runs (97 atoms): 168 to 386 s each on 8 vCPUs (AMD EPYC, Intel Xeon).", "r²SCAN+rVV10 points that settle a minimum, and its search for lower states, in the DFT code, 2 runs (97 atoms): 99 to 127 s each on one H100.", "r²SCAN+rVV10 points that settle a saddle, and its search for lower states, in the DFT code, 2 runs (97 atoms): 78 to 119 s each on one H100.", "r²SCAN+rVV10 single point of a clean slab, with the search for lower states, in the DFT code (96 atoms): 2,869 s on 16 vCPUs (Intel Xeon).", "r²SCAN+rVV10 states of a free atom in the DFT code (1 atoms): 23 s on 8 vCPUs (AMD EPYC).", "r²SCAN+rVV10 single points for the adatom's vibrations in the DFT code, 2 runs (97 atoms): 31 to 92 s each on one H100.", "PBEsol relaxation of a bulk metal in the DFT code (1 atoms): 8 s on 8 vCPUs (AMD EPYC).", "PBEsol relaxation of a clean slab, 2 runs (96 atoms): 76 to 498 s each on 16 vCPUs (Intel Xeon).", "PBEsol single point of a clean slab, with the search for lower states, in the DFT code (96 atoms): 527 s on 16 vCPUs (Intel Xeon).", "PBEsol states of a free atom in the DFT code (1 atoms): 11 s on 8 vCPUs (AMD EPYC).", "PBEsol points that settle a minimum, and its search for lower states, in the DFT code (97 atoms): 34 s on one H100.", "PBEsol points that settle a saddle, and its search for lower states, in the DFT code, 2 runs (97 atoms): 39 to 70 s each on one H100.", "RPBE relaxation of a bulk metal in the DFT code (1 atoms): 8 s on 8 vCPUs (AMD EPYC).", "RPBE relaxation of a clean slab, 2 runs (96 atoms): 34 to 669 s each on 16 vCPUs (AMD EPYC).", "RPBE single point of a clean slab, with the search for lower states, in the DFT code (96 atoms): 440 s on 16 vCPUs (AMD EPYC).", "RPBE states of a free atom in the DFT code (1 atoms): 7 s on 8 vCPUs (AMD EPYC).", "RPBE points that settle a minimum, and its search for lower states, in the DFT code (97 atoms): 41 s on one H100.", "RPBE points that settle a saddle, and its search for lower states, in the DFT code, 2 runs (97 atoms): 42 to 82 s each on one H100."]}